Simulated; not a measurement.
{"formula": "BiSbTe3", "space_group": "P2_1/m", "property": "Seebeck coefficient against doping and temperature", "of": {"carriers": "electrons"}, "method": {"name": "Boltzmann equation at a constant relaxation time, on r²SCAN's bands with spin–orbit coupling and without rVV10", "program": "The DFT code and BoltzTraP2 26.3.1", "known_error": "In our tests on 18 doped crystals with gaps under 1 eV in r²SCAN, it missed 76 measured coefficients by 24 μV/K in the median, and nine in ten by under 100. Our checks add no k-points between the lines that a note describes, so a value can occasionally be off by several times what they show, above all where many bands cross near an edge, as in a supercell."}, "notes": ["The undoped values hang on the gap, and the coefficient above all on the assumption that electrons and holes have the same relaxation time.", "Each mass is that of one parabolic band with as many electrons and the same conductivity or Seebeck coefficient. Those are of the electrons alone, and count the undoped crystal's own among them.", "The values without an axis are for grains of all orientations side by side. In so low a symmetry the axes are the conductivity's principal ones, which are found anew at each doping and temperature.", "While one sign of carrier conducts, the coefficient depends on how the relaxation time changes with energy, and not on its length. The second set of values has scattering in proportion to the density of states, which in doped crystals missed measurements by more, nearly always falling short, and sometimes had the wrong sign.", "The highest power factor is sought among the dopings of 10¹⁷ to 10²¹ per cm³ that give the coefficient the carriers' own sign, and leave the Fermi level within 0.5 eV of the gap.", "Doping only moves the Fermi level in the static crystal's bands, which is crude at 10²¹ per cm³. Phonon drag and polarons are left out, and whether the crystal can be so doped or so heated isn't calculated.", "The remaining notes are on the crystal's structure and ground state.", "The ground state's two gaps alone don't show whether spin–orbit coupling has inverted the bands.", "Without spin–orbit coupling, the gap in r²SCAN+rVV10 of a compound of Pb, Bi or Po can be far wider than the real one, as it is in PbTe and Bi₂Te₃.", "With spin–orbit coupling a gap in r²SCAN+rVV10 is usually too narrow, unless the bands are inverted, so it needn't be nearer the real one than the gap without."], "caution": "Some of these results are doubtful; see the notes after them.", "structure": {"cell": {"a": 7.435, "b": 4.305, "c": 11.295, "beta": 100.95}, "sites": [["Bi", "2e", 0.1388, 0.25, 0.1425], ["Sb", "2e", 0.2649, 0.25, 0.5002], ["Te", "2e", 0.5365, 0.25, 0.3373], ["Te", "2e", 0.7418, 0.25, 0.0193], ["Te", "2e", 0.9635, 0.25, 0.6655]], "relaxed_in": "r²SCAN+rVV10", "starting_structure": "a calculated one from the Alexandria database"}, "values": {"net_doping_per_cm3": [1e+18, 1e+19, 1e+20, 1e+21], "seebeck_coefficient_microvolt_per_K": {"300 K": [-374, -287, -108, -26], "600 K": [-48, -130, -169, -44], "900 K": [-24, -41, -135, -61]}, "seebeck_coefficient_with_scattering_by_density_of_states_microvolt_per_K": {"300 K": [-393, -258, -69, 6], "600 K": [-185, -205, -124, -1], "900 K": [-131, -135, -130, -16]}, "seebeck_coefficient_by_axis_microvolt_per_K": {"best conducting": {"300 K": [-389, -290, -110, -30], "600 K": [-57, -140, -176, -48], "900 K": [-35, -52, -146, -63]}, "second": {"300 K": [-358, -291, -117, -21], "600 K": [-84, -159, -178, -38], "900 K": [-75, -89, -156, -56]}, "third": {"300 K": [-371, -277, -88, -19], "600 K": [22, -66, -135, -43], "900 K": [75, 58, -68, -66]}}, "conductivity_over_relaxation_time_1e18_per_ohm_m_s": {"300 K": [0.085, 0.68, 6.2, 29], "600 K": [1.2, 1.4, 5.3, 28], "900 K": [4.0, 4.1, 5.8, 26]}, "conductivity_over_relaxation_time_by_axis_1e18_per_ohm_m_s": {"best conducting": {"300 K": [0.11, 0.87, 8.1, 47], "600 K": [1.6, 1.8, 7.2, 43], "900 K": [5.4, 5.5, 8.0, 39]}, "second": {"300 K": [0.086, 0.67, 6.6, 32], "600 K": [1.2, 1.4, 5.8, 31], "900 K": [4.0, 4.1, 6.2, 28]}, "third": {"300 K": [0.062, 0.49, 4.0, 8.9], "600 K": [0.84, 0.92, 3.0, 9.7], "900 K": [2.6, 2.6, 3.2, 9.8]}}, "undoped_seebeck_coefficient_microvolt_per_K": {"300 K": -71, "600 K": -37, "900 K": -22}, "undoped_seebeck_coefficient_with_scattering_by_density_of_states_microvolt_per_K": {"300 K": -238, "600 K": -182, "900 K": -131}, "undoped_seebeck_coefficient_by_axis_microvolt_per_K": {"best conducting": {"300 K": -109, "600 K": -46, "900 K": -33}, "second": {"300 K": -23, "600 K": -73, "900 K": -73}, "third": {"300 K": -78, "600 K": 33, "900 K": 77}}, "undoped_conductivity_over_relaxation_time_1e18_per_ohm_m_s": {"300 K": 0.048, "600 K": 1.2, "900 K": 4.0}, "undoped_conductivity_over_relaxation_time_by_axis_1e18_per_ohm_m_s": {"best conducting": {"300 K": 0.058, "600 K": 1.6, "900 K": 5.4}, "second": {"300 K": 0.052, "600 K": 1.2, "900 K": 3.9}, "third": {"300 K": 0.034, "600 K": 0.84, "900 K": 2.6}}, "undoped_carriers_of_each_sign_per_cm3": {"300 K": 4.2e+17, "600 K": 1.3e+19, "900 K": 5.5e+19}, "fermi_level_above_the_conduction_band_bottom_eV": {"300 K": [-0.08, -0.02, 0.07, 0.3], "600 K": [-0.09, -0.07, 0.03, 0.29], "900 K": [-0.07, -0.06, 0.0, 0.27]}, "conductivity_mass_in_electron_masses": {"300 K": [0.42, 0.42, 0.45, 0.96], "600 K": [0.5, 0.5, 0.54, 1.0], "900 K": [0.63, 0.63, 0.66, 1.1]}, "seebeck_mass_in_electron_masses": {"300 K": [0.94, 0.93, 0.85, 0.85], "600 K": [0.86, 0.86, 0.84, 0.73], "900 K": [0.84, 0.83, 0.83, 0.7]}, "highest_power_factor_over_relaxation_time_1e10_W_per_m_K2_s": {"300 K": 8.1, "600 K": 16, "900 K": 18}, "doping_at_that_power_factor_per_cm3": {"300 K": 5e+19, "600 K": 1e+20, "900 K": 3e+20}, "seebeck_coefficient_at_that_power_factor_microvolt_per_K": {"300 K": -162, "600 K": -150, "900 K": -125}, "gap_of_these_bands_eV": 0.23}, "ground_state": {"method": "r²SCAN+rVV10", "program": "dft", "energy_above_hull_meV_per_atom": 40, "magnetic_order": "none"}, "notes_on_the_results": {"notes": ["The undoped crystal's own electrons and holes change the coefficient by 10 μV/K or more up to 10¹⁸ per cm³ at 300 K, up to 10¹⁹ at 600 K and up to 10²⁰ at 900 K, and the second set's often at heavier doping and lower temperature too. Those values hang on the gap, and on giving electrons and holes the same relaxation time. r²SCAN usually makes a gap too narrow. HSE06 gives these bands a gap of 0.33 eV.", "The bands have a gap of 0.23 eV, against a gap of 0.65 eV without spin–orbit coupling.", "Within 0.3 eV of their bottom, the conduction bands have minima at the zone-boundary point k = (0.5, 0, −0.5) (one valley), at Γ (one valley, 0.14 eV higher) and at a point near k = (0.33, 0.23, −0.22) (4 valleys, 0.30 eV higher). Here k is in the reciprocal axes of the conventional cell. Valleys with a barrier of under 15 meV between them count as one. Where two bands cross, the interpolation can make the crossing look like a valley.", "The sums count the calculated bands' states within 1.2 eV of the band edges, with BoltzTraP2's limit on the Fermi function's argument (fd._FD_XMAX) set to 60. For the second set, our script finds the mean squared velocity at each energy in bins of 0.005 meV, on up to eight randomly shifted k-meshes.", "BoltzTraP2 interpolated the bands from 1,310 k-points that symmetry leaves distinct, and misses further points near the edges by about 1 meV. The crystal's lattice planes lie up to 11.1 Å apart, so each k-point near a band edge was put on a line of 12 across the zone, at right angles to those planes. As a check, the sums were repeated with lines of half as many, and with a Fourier series that is smoother from one line to the next, and on a coarser mesh of the interpolated bands, each time with other random shifts. That changes the given tables of Seebeck coefficients and conductivities by 2% or less, with a coefficient's size taken as at least 86 μV/K and at most 500.", "The remaining notes are on the crystal's structure and ground state.", "Another structure of this formula, one from the Materials Project in space group R3m, lies 34 meV per atom below the crystal."]}, "run_times": {"this_property": ["r²SCAN single point, 2 runs (10 atoms): 11 s (24 k-points) and 26 s (120 k-points) on 4 vCPUs (AMD EPYC).", "r²SCAN single point with band energies, 2 runs (10 atoms, 72 k-points): 11 s (bands at 75 k-points) and 16 s (bands at 136 k-points) on 16 vCPUs (AMD EPYC).", "r²SCAN single point with band energies (10 atoms, 72 k-points, bands at 30 k-points): 24 s on 4 vCPUs (AMD EPYC).", "r²SCAN+SOC single point with band energies, 9 runs (10 atoms, 48 k-points): from 24 s (bands at 28 k-points) to 2.3 min (bands at 202 k-points) on 16 vCPUs, summing to 11 min.", "BoltzTraP2, band interpolation and Boltzmann transport, 4 runs (10 atoms, 10 bands): from 34 s to 67 s (both of those: 1,310 irreducible k-points) on 4 vCPUs (Intel Xeon), summing to 3.4 min.", "BoltzTraP2, band interpolation and search for valleys (10 atoms, 10 bands, 508 irreducible k-points): 12 s on 4 vCPUs (AMD EPYC).", "Together these used 3.5 vCPU-hours."]}}